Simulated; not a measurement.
{"formula": "La4Co3O10", "space_group": "P2_1/c", "property": "magnetic ground state among collinear orders", "method": {"name": "r²SCAN+U (U = 2.3 eV on Co)", "program": "dft", "known_error": "On oxides and halides with a U in our tests, it told rightly whether a magnet has a net moment or is an antiferromagnet in 158 of 184, missed measured ordered moments by 0.3 μB on average, and gave an order to 10 of 11 that really have none. Its competing phases and elements may have used any of our builds. Put on one zero, their energies agreed within 0.13 meV per atom in nine of ten, but about one magnetic run in fifty ended in another state."}, "notes": ["The moments are spins alone, and a site's is that within a sphere whose radius is about 0.4 of its atom's shortest bond.", "A label such as Co2 counts that element's sites, in the structure's order.", "The polarisation is averaged over about 0.1 eV."], "caution": "Some of these results are doubtful; see the notes after them.", "structure": {"cell": {"a": 28.476, "b": 5.483, "c": 5.396, "beta": 90.49}, "sites": [["La", "4e", 0.0673, 0.0023, 0.4806], ["La", "4e", 0.1997, 0.0101, 0.4985], ["La", "4e", 0.3005, 0.5116, 0.5019], ["La", "4e", 0.4327, -0.0001, 0.0197], ["Co", "2a", 0, 0, 0], ["Co", "2d", 0.5, 0, 0.5], ["Co", "4e", 0.1377, 0.5037, 0.4948], ["Co", "4e", 0.3617, 0.0016, 0.5054], ["O", "4e", 0.0102, 0.221, 0.7203], ["O", "4e", 0.0658, 0.5648, 0.5064], ["O", "4e", 0.1331, 0.2512, 0.244], ["O", "4e", 0.1468, 0.7505, 0.2457], ["O", "4e", 0.218, 0.0454, 0.9979], ["O", "4e", 0.2823, 0.5467, 1.0023], ["O", "4e", 0.3533, 0.2501, 0.7543], ["O", "4e", 0.3671, 0.751, 0.7565], ["O", "4e", 0.434, 0.0644, 0.4936], ["O", "4e", 0.4902, 0.717, 0.2835]], "relaxed_in": "r²SCAN+U (U = 2.3 eV on Co)", "starting_structure": "a calculated one from the Materials Project"}, "values": {"magnetic_order": "ferromagnetic", "kind_of_order_is_decided_in_this_method": true, "net_moment_μB_per_formula_unit": 5.0, "magnetisation_T": 0.28, "site_moments_μB": {"Co2": 0.11, "Co1": 0.04, "Co4": 2.22, "Co3": 2.23, "O6": 0.04, "O5": 0.03}, "spin_polarisation_at_fermi_level_percent": 100, "whole_band_gap_of_the_insulating_spin_eV": 1.8, "list_of_orders": [{"order": "parallel spins", "energy_meV_per_magnetic_atom": 0}, {"order": "the ground state's order", "energy_meV_per_magnetic_atom": 8.9}, {"order": "spins opposed in none of the Co3–Co3 pairs at 3.82 Å, none of the Co4–Co4 pairs at 3.83 Å, none of the Co2–Co2 pairs at 3.85 Å, none of the Co1–Co3 pairs at 3.92 Å, all of the Co2–Co4 pairs at 3.94 Å and all of the Co3–Co4 pairs at 6.93 Å (1.9 to 2.9 μB on Co)", "energy_meV_per_magnetic_atom": 130}, {"order": "spins opposed in all of the Co3–Co3 pairs at 3.82 Å, all of the Co4–Co4 pairs at 3.83 Å, all of the Co2–Co2 pairs at 3.85 Å, all of the Co1–Co3 pairs at 3.92 Å, all of the Co2–Co4 pairs at 3.94 Å and half of the Co3–Co4 pairs at 6.93 Å (1.6 to 2.9 μB on Co)", "energy_meV_per_magnetic_atom": 307}]}, "ground_state": {"method": "r²SCAN+U", "program": "dft", "energy_above_hull_meV_per_atom": 0}, "notes_on_the_results": {"notes": ["By their coarse meshes of k-points, the list's energies can be several meV off.", "The pairs that O bridges at over 140° are Co–O–Co at 3.82 to 3.88 Å (165 to 172°).", "This is the lowest state found from 31 collinear starts. The list's distances and energies, per magnetic atom, are from rougher runs with fewer k-points, on the structure relaxed from parallel spins. With the two compared states relaxed and with the full k-points, the best other state lies 5.5 meV per magnetic atom higher. The list leaves out further states, from +130 up. The atoms that count as magnetic here are 2/3 of the Co.", "The electrons with a U may settle in several states, and this is the lowest that a search found in this cell. A run that starts from free atoms' orbitals, with high parallel spins, ends instead in another metallic state with moments of 3.0 μB. That lies 31 meV per atom above the lowest state that a search of the orbitals finds, with both on a starting guess that a learned potential had relaxed and DFT hadn't.", "It is a half-metal, with its gap in the minority spin.", "The crystal comes out as a metal with its U, which suits insulators: a U favours moments, and an order of charges or orbitals that would open a gap can be missed."]}}